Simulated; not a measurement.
{"formula": "Ta3Mo", "space_group": "Pmma", "property": "optical response and colour of a metal", "method": {"name": "r²SCAN", "program": "dft", "known_error": "In our tests on 21 metals, its reflectance near 633 nm missed the measured one by 4 percentage points in the median, but by 19 to 28 in copper, TiN and AuAl₂, and in an earlier test by 38 in VN."}, "notes": ["The spectrum is that of independent particles, without local fields or spin–orbit coupling. The free electrons' damping isn't calculated, but taken as 0.1 eV. The transitions between bands are smeared by 0.1 eV, and their lifetimes, which would smooth peaks and dips, are left out.", "A reflectance is a flat surface's at normal incidence, and the colour is that of its mirror reflection in daylight. They and ε are means over polarisations. The film is free-standing and has that mean ε, and the sunlight is AM1.5G. The sphere is far smaller than the wavelength, and a value for a range is a mean over photon energy.", "The lowest plasmon is taken as the first energy at which ε₁ rises through zero with an ε₂ under 2, or under 5 if that zero is sharp. The strongest peak of energy loss can lie far higher. Over 8 eV ε₁ often grazes zero, so the plasmon can be many eV wide, and another zero could have counted. Its energy hasn't been tested against measurement."], "values": {"unscreened_plasma_energy_of_free_electrons_eV": 6.41, "least_unscreened_plasma_energy_over_polarisations_eV": 5.03, "polarisation_of_plasmon_and_onset": "along b", "lowest_plasmon_eV": 22.93, "interband_onset_eV": null, "reflectance_percent": {"450 nm": 49, "550 nm": 49, "633 nm": 53, "650 nm": 55}, "permittivity_at_633_nm": {"ε1": -2.3, "ε2": 16}, "interband_ε2": {"0.5 eV": 83, "0.75 eV": 54, "1 eV": 42, "1.25 eV": 23, "1.5 eV": 18, "2 eV": 16, "3 eV": 18, "5 eV": 17}, "plasmonic_quality_−ε1/ε2_at_633_nm": 0.14, "colour_CIELAB": {"L*": 76, "a*": 2, "b*": 0, "C*": 2}, "sunlight_absorbed_by_an_opaque_piece_percent": 35, "daylight_through_a_10_nm_film_percent": 26, "width_of_hyperbolic_range_eV": 0.0, "absorption_of_a_small_sphere_in_water_um2_per_um3": {"400 to 700 nm": 14, "700 to 1350 nm": 4.6}, "mean_interband_ε2_from_800_to_2500_nm": 41}, "structure": {"cell": {"a": 4.629, "b": 3.248, "c": 9.232}, "sites": [["Ta", "2e", 0.25, 0, 0.1174], ["Ta", "2e", 0.25, 0, 0.6367], ["Ta", "2f", 0.25, 0.5, 0.3798], ["Mo", "2f", 0.25, 0.5, 0.8746]], "relaxed_in": "r²SCAN", "starting_structure": "a calculated one from the Alexandria database"}, "ground_state": {"method": "r²SCAN", "program": "dft", "energy_above_hull_meV_per_atom": 17, "magnetic_order": "none"}, "notes_on_the_results": {"notes": ["The free electrons' plasma energy is 6.41 eV (6.3 along a, 7.6 along b and 5.0 along c). The plasmon is given for light polarised along b, where the crystal conducts best. That polarisation's ε₁ first rises through zero at 2.16 eV, but with an ε₂ of 17 that is too damped to count as a plasmon. The lowest zero that is sharp, or has little loss, is the plasmon at 22.93 eV.", "For light polarised along b, the ε₂ of the transitions between bands is already over 1 at 0.3 eV, the lowest energy that is looked at, so no onset is given. A clear window, in which it stays under 1 just above the plasmon, is looked for only where the plasmon lies under 5 eV.", "At 633 nm, depending on the polarisation, it reflects 52% along a, 53% along b and 55% along c, a contrast of 3 points.", "The absorption of a small sphere of it in water has no strong, clear peak between 0.5 and 5 eV, but rises to 30 μm² per μm³ by 5 eV. The sphere's plasmon needs ε₁ near −3.5 and a small ε₂.", "From 4.26 eV to 4.79 eV, ε₁ is negative for one polarisation and positive for another, and that is the widest of several such stretches. But to count as hyperbolic it has to be larger in size than ε₂ in both, and no such range is 0.05 eV wide. Within that stretch it comes nearest at 4.67 eV, where ε is 0.73 + 15i along a, −0.71 + 14i along b and 0.35 + 16i along c.", "The remaining notes are on the crystal's structure and ground state.", "Another structure of this formula, one from Alexandria in space group Immm, lies 9 meV per atom below the crystal."]}, "run_times": {"this_property": ["r²SCAN single point with independent-particle optics (8 atoms, 420 k-points, 210-point k-mesh for the optics, 138 bands, k·p interpolation between the k-points): 2.4 min on 4 vCPUs (Intel Xeon)."]}}